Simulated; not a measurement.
{"formula": "AuScSnTe3", "space_group": "Cmcm", "property": "Mössbauer parameters", "of": {"nucleus": "197Au"}, "method": {"name": "r²SCAN+rVV10", "program": "dft", "known_error": "Those of linear gold(I) were 11 to 38% too small, and those of square-planar gold(III) up to 1.9 mm/s off, most of all where the measured one is near zero."}, "notes": ["Spin–orbit coupling is left out, which can move the gradients at and beside Au, Sn and Te. In our tests it moved some heavy elements' by next to nothing, and Bi's in Bi₂Se₃ by over half."], "values": {"sites": {"Au": {"isomer_shift_mm_per_s": null, "quadrupole_splitting_mm_per_s": 0.3, "Vzz_1e21_V_per_m2": 2.64, "asymmetry": 0.58, "Vzz_axis": "along a"}}}, "structure": {"cell": {"a": 4.131, "b": 14.685, "c": 11.037}, "sites": [["Au", "4c", 0, 0.4574, 0.25], ["Sc", "4a", 0, 0, 0], ["Sn", "4c", 0, 0.8055, 0.25], ["Te", "4c", 0, 0.0834, 0.25], ["Te", "8f", 0, 0.3586, 0.0381]], "relaxed_in": "r²SCAN+rVV10", "starting_structure": "a calculated one from the Open Quantum Materials Database"}, "ground_state": {"method": "r²SCAN+rVV10", "program": "dft", "energy_above_hull_meV_per_atom": 88, "magnetic_order": "none"}, "notes_on_the_results": {"notes": ["The parameters are for atoms at rest. Velocities are for the γ ray of 77.3 keV. The splitting has the sign of eQVzz, for the ground level's tabulated quadrupole moment Q of +547 mb (Stone, IAEA, INDC(NDS)-0833, 2021).", "At Au the isomer shift comes out as +0.70 mm/s.", "By Löwdin's projections in the DFT code, Au's d orbitals hold 9.66 electrons, and dxy + dx²−y² − (dxz + dyz)/2 − dz² is +0.02, with z along the axis of Vzz. These counts move charge from anions to cations, so they compare only between sites with like neighbours, and to about 0.03 electron. A positive imbalance makes Vzz more positive, but uneven p orbitals, which aren't counted, often outweigh it.", "The isomer shift is against a source in Pt, from the density at the nucleus by a straight line that is fitted to the measured shifts of 12 sites. It misses those by nearly a fifth of their range, so the shift isn't given as a value."]}, "run_times": {"this_property": ["r²SCAN+rVV10 single point with electric field gradients (12 atoms, 648 k-points): 88 s on 4 vCPUs (Intel Xeon).", "r²SCAN+rVV10 single point with electric field gradients on a coarser k-mesh as a check (12 atoms, 288 k-points): 90 s on 4 vCPUs (Intel Xeon).", "r²SCAN+rVV10 single point (12 atoms, 288 k-points): 20 s on 16 vCPUs (AMD EPYC).", "Together these used 17 vCPU-minutes."]}}